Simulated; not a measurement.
{"formula": "Al2Mo3O12", "space_group": "Pbcn", "property": "point defect", "of": {"defect": "Si on Al's site"}, "method": {"name": "HSE06 supercell at one k-point, with the atoms held where r²SCAN left them after a search in PBEsol, and corrected for its size", "program": "VASP 6.6.1, with our DFT code for the band gap and the permittivities, and pydefect 0.10.1 for the correction", "known_error": "Twenty donors' levels were 0.13 eV from measured ones on average, but the eight deeper than 0.1 eV were 0.3 off and the worst 1.2."}, "notes": ["Charges from +1 to −3 were calculated, in a supercell of 68 atoms whose images lie 9.0 Å apart. There, at one mean-value k-point, away from Γ, VASP relaxed 17 defect structures with PBEsol, and then, with r²SCAN, the best at each charge that the defect held. A relaxation stops, often at its first step in the second functional, once it is predicted to gain under 4 meV more in the first or 8 meV in the second, and that gain is counted. One that runs out of steps may have up to 50 meV left. The size correction (after Kumagai and Oba) uses a static permittivity of 6.3 to 6.7 by axis.", "Only the nearest neighbours are listed, so longer bonds may be left out.", "In such a compound of Mo, HSE06's gap may be too wide as well as too narrow, and the levels' depths err with it.", "The remaining notes are on the crystal's structure and ground state.", "In a wide-gap oxide of Ti, V, Nb, Ta, Mo or W, the gap in r²SCAN is typically 0 to 15% below the measured edge of absorption, by our tests."], "caution": "Some of these results are doubtful; see the notes after them.", "values": {"host_band_gap_eV": 5.28, "stable_charges": [1, 0], "further_charges_may_be_stable": true, "transition_levels": [{"charges": "+1/0", "above_valence_band_eV": 4.58, "below_conduction_band_eV": 0.7}]}, "structure": {"cell": {"a": 12.541, "b": 9.048, "c": 9.13}, "sites": [["Al", "8d", 0.1195, 0.2502, 0.0356], ["Mo", "4c", 0, 0.5242, 0.25], ["Mo", "8d", 0.1452, 0.1019, 0.3799], ["O", "8d", 0.0208, 0.1796, 0.4239], ["O", "8d", 0.0628, 0.3652, 0.8825], ["O", "8d", 0.0965, 0.4102, 0.1667], ["O", "8d", 0.1401, 0.0906, 0.9069], ["O", "8d", 0.1722, 0.1365, 0.1935], ["O", "8d", 0.2439, 0.1802, 0.4929]], "relaxed_in": "r²SCAN", "starting_structure": "a calculated one from the Materials Project"}, "ground_state": {"method": "r²SCAN", "program": "our DFT code", "energy_above_hull_meV_per_atom": 0, "magnetic_order": "none"}, "notes_on_the_results": {"notes": ["VASP then ran HSE06 on two of the defect's structures and on the perfect cell, with the atoms held. Those are the states that were stable in r²SCAN or might become so, and the hybrid hasn't tested any other charge. The valence-band top is the perfect cell's highest level, moved by r²SCAN's step from its k-point to the true top, and the gap of 5.3 eV is HSE06's by our DFT code.", "As the Fermi level rises through the gap, the defect's charge goes from +1 to 0. (+1/0) lies 4.58 eV above the valence-band top and 0.70 eV below the conduction-band bottom. No negative state was found to be stable in the gap (but no starting structure put a second electron into the first one's distortion).", "Counting from the valence-band top, the study from r²SCAN's energies, in the same gap, has (+1/0) at 3.66 eV. That study's energy at a charge of 0 isn't plain r²SCAN's, whose self-interaction tends to spread a carrier. The trapped electron's energy is taken from its orbital, as calculated in the same structure without that carrier.", "At a charge of +1, it has 6 O at 1.76 to 1.80 Å, where Al had 6 O at 1.87 to 1.91 Å. At a charge of 0, with one unpaired electron and 79% of the atoms' spin on one Mo, it has 6 O at 1.70 to 1.81 Å, where Al had 6 O at 1.87 to 1.91 Å.", "With self-interaction taken out, the study in r²SCAN traps an electron 1.62 eV from the conduction-band bottom, at a charge of 0. Methods can differ by half an eV or more on such a carrier, even on one structure.", "At a charge of −1 the extra electrons spread widely from each of the search's usual starting structures that settled in PBEsol, whose conduction band lies too low. So four distorted starting structures were relaxed again at a k-point where that band lies 0.09 eV higher. None gave a settled structure with those electrons localised in the gap. A DX centre isn't ruled out."]}, "run_times": {"this_property": ["Our DFT code, r²SCAN single point (68 atoms, 8 k-points): 30 s on 4 vCPUs (Intel Xeon).", "Our DFT code, HSE06 single point with band energies (68 atoms, 4 k-points, bands at 2 k-points): 4.0 min on 32 vCPUs (AMD EPYC).", "Our DFT code, r²SCAN single point with band energies (68 atoms, 24 k-points, bands at 4 k-points): 24 s on 16 vCPUs (AMD EPYC).", "Our DFT code, r²SCAN DFPT Γ-point phonons, permittivity and Born charges with their ground state (68 atoms, 8 k-points, further k-points of its own for the field's response): 5.5 min on 16 vCPUs (AMD EPYC).", "pydefect, finite-size charge corrections, 27 runs: 2 to 4 s each on 4 vCPUs, summing to 80 s.", "Its runs, timed or not, include those on the perfect crystal, and the semilocal search for the defect's structures."]}}